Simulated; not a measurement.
{"formula": "IrPtB", "space_group": "Fdd2", "property": "relaxed structure and formation energy", "method": {"name": "r²SCAN", "program": "our DFT code", "known_error": "On alloys and other crystals with few anions or none in our tests, it missed measured formation enthalpies by 0.05 eV per atom and volumes by 1.5% on average. Its competing phases and elements may have used any of our builds. Put on one zero, their energies agreed within 0.13 meV per atom in nine of ten, but about one magnetic run in fifty ended in another state."}, "notes": ["The values with spin–orbit coupling rest on a further run, with no atom moved. All the others leave it out. In our tests on six compounds, our DFT code and VASP differed by 0.01 eV per atom on average in the coupling's effect on the formation energy.", "The hull is built from a list of measured and predicted phases of these elements, in the same method. Most of those were relaxed by a learned potential and then loosely by DFT, which in a few left the potential's cell as it was.", "In our tests the cohesive energies of 22 transition metals missed by 0.4 eV per atom on average, and a compound carries its elements' errors in proportion.", "The states at the Fermi level are averaged over about 0.1 eV.", "The formation energy is relative to fcc Ir, fcc Pt and α-rhombohedral B."], "structure": {"cell": {"a": 8.666, "b": 10.342, "c": 6.696}, "sites": [["Ir", "16b", 0.0147, 0.1305, 0], ["Pt", "16b", 0.0722, 0.1188, 0.5775], ["B", "16b", 0.0541, 0.2306, 0.2744]], "relaxed_in": "r²SCAN", "before_relaxation": {"source": "a calculated one from the Alexandria database", "space_group": "Fdd2", "cell": {"a": 8.772, "b": 10.349, "c": 6.75}, "sites": [["Ir", "16b", 0.0159, 0.131, 0], ["Pt", "16b", 0.0768, 0.1177, 0.5803], ["B", "16b", 0.055, 0.2298, 0.2758]]}}, "values": {"formation_energy_eV_per_atom": -0.248, "energy_above_hull_meV_per_atom": 40, "cohesive_energy_eV_per_atom": 6.58, "band_gap_eV": 0.0, "states_at_fermi_level_per_eV_per_atom": 0.41, "unenhanced_sommerfeld_coefficient_mJ_per_K2_per_mol_of_atoms": 0.98, "density_g_per_cm3": 17.63, "volume_Å3_per_atom": 12.5, "magnetic_order": "none", "formation_energy_with_spin_orbit_eV_per_atom": -0.217, "band_gap_with_spin_orbit_eV": 0.0, "states_at_fermi_level_with_spin_orbit_per_eV_per_atom": 0.45, "dimensions_of_bonding": 3, "is_polar": true, "nearest_neighbours_Å": {"Ir–B": 2.14, "Pt–B": 2.28}, "neighbours": {"Ir": "4 B at 2.14 to 2.21 Å, 3 Ir (1 at 2.71 and 2 at 2.74 Å) and 5 Pt at 2.75 to 3.07 Å", "Pt": "3 B (1 at 2.28, 1 at 2.32 and 1 at 2.34 Å), 3 Pt (2 at 2.74 and 1 at 2.76 Å) and 5 Ir at 2.75 to 3.07 Å", "B": "4 Ir at 2.14 to 2.21 Å and 3 Pt (1 at 2.28, 1 at 2.32 and 1 at 2.34 Å)"}, "lowest_mixture_of_other_formulas": [{"formula": "Ir2B", "space_group": "P2_1/m", "share_of_atoms": 0.5, "formation_energy_eV_per_atom": -0.202, "structure_is_from": "our own calculations"}, {"formula": "Pt2B", "space_group": "Pnnm", "share_of_atoms": 0.5, "formation_energy_eV_per_atom": -0.285, "structure_is_by_analogy": true}], "energy_above_that_mixture_meV_per_atom": -4}, "notes_on_the_results": {"notes": ["DFT reaches this structure both by itself and after a learned potential has taken the relaxation's first steps. No distortion of lower symmetry was looked for, except any that an order of spins or orbitals brings, so the crystal may be unstable against one.", "The crystal lies 40 meV per atom above another structure of this formula, one from our own calculations in space group Fddd. That structure has a formation energy of −0.289 eV per atom and 12.8 Å³ per atom, and is listed with 12 atoms in its primitive cell. On its own mesh of k-points, that structure's gap is zero in r²SCAN.", "No lower state came from starting with parallel or opposed spins."]}, "run_times": {"relaxation_and_ground_state": ["The learned potential PET-MAD, first guess at the structure, which DFT may not use (12 atoms): 12 s on 4 vCPUs (AMD EPYC).", "Our DFT code, r²SCAN single point, 8 runs (12 atoms): from 13 s (245 k-points, light settings) to 34 s (576 k-points) on 4 vCPUs (AMD EPYC), summing to 2.7 min.", "Our DFT code, r²SCAN single point, 5 runs (spin-polarised, light settings): from 11 s (12 atoms, 245 k-points) to 33 s (24 atoms, 128 k-points) on 16 vCPUs (AMD EPYC), summing to 1.7 min.", "Our DFT code, r²SCAN relaxation (12 atoms, 288 k-points, 8 steps): 18 s on 16 vCPUs (AMD EPYC).", "Our DFT code, r²SCAN relaxation (12 atoms, 105 k-points, 5 steps): 16 s on 4 vCPUs (AMD EPYC).", "Our DFT code, r²SCAN single point with band energies (12 atoms, 7×7×7 k-mesh, bands at 254 k-points): 16 s on 16 vCPUs (AMD EPYC).", "Our DFT code, r²SCAN single point with density of states (12 atoms, 147 k-points, 1,176-point k-mesh for the density of states): 12 s on 16 vCPUs (AMD EPYC).", "Our DFT code, r²SCAN+SOC single point with density of states (12 atoms, 147 k-points, 1,176-point k-mesh for the density of states): 44 s on 16 vCPUs (AMD EPYC).", "Together these used 64 vCPU-minutes."]}}